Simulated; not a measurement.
{"formula": "Zr3PtN", "space_group": "Cmcm", "property": "orbital make-up of the electronic states", "method": {"name": "r²SCAN, with Löwdin's projections of the states", "program": "our DFT code", "known_error": "In our tests on 61 crystals, our DFT code and VASP agreed within 0.05 eV on a centre and 1 point on a share nine times in ten, but another choice of orbitals often changes a share by 10 to 60% of itself, and typically moves a centre by 0.1 eV, or by 0.3 for an early metal's d and 0.7 for a metal's p."}, "notes": ["Our DFT code projects the states on free atoms' orbitals, made orthogonal by Löwdin's method, and our own script averages over energy, so counts and shares are approximate.", "A shell's centre is the mean energy of the middle 80% of its filled states, over all its element's atoms, and its marks are the means around their 10% and 90% points. Its count includes its share of the bonds, so a formally empty shell has one too.", "What a shell has below the lowest energy that is counted, as in the 2s bands of N, O and F, is left out, so its count can be short.", "Energies are from the Fermi level, and states are counted down to −12 eV. A shell may have gaps between its marks, so its centre is a mean and needn't be a level. Weight in a distant band can pull a mark far out, and the centre too.", "Densities of states are of both spins, and are converged to about 5%, except beside narrow peaks and in dips. Those at the Fermi level are averaged over about 0.1 eV, so beside a steep edge they take in its tail.", "The rest of the states lies in shells that aren't named, such as most elements' outer s, or in no orbital, as between the atoms. Most metals' empty p shells aren't projected on, so their neighbours' counts and shares take in part of that weight.", "These states are calculated without spin–orbit coupling, which would split Pt 5d."], "structure": {"cell": {"a": 3.365, "b": 11.409, "c": 8.923}, "sites": [["Zr", "4c", 0, 0.0546, 0.25], ["Zr", "8f", 0, 0.371, 0.0553], ["Pt", "4c", 0, 0.7501, 0.25], ["N", "4a", 0, 0, 0]], "relaxed_in": "r²SCAN", "starting_structure": "a calculated one from the Alexandria database"}, "values": {"filled_shells": {"Zr 4d": {"electrons_per_atom": 2.8, "centre_eV": -2.47, "lower_mark_eV": -5.3, "upper_mark_eV": -0.4}, "Pt 5d": {"electrons_per_atom": 8.8, "centre_eV": -4.06, "lower_mark_eV": -4.9, "upper_mark_eV": -2.7}, "N 2p": {"electrons_per_atom": 4.1, "centre_eV": -4.78, "lower_mark_eV": -5.8, "upper_mark_eV": -3.2}}, "states_at_the_fermi_level_per_eV_per_atom": 0.48, "mean_states_per_eV_per_atom_in_ranges_from_the_fermi_level": {"−1.5 to 0 eV": 0.68, "−0.3 to 0 eV": 0.51, "0 to 0.3 eV": 0.49, "0 to 1.5 eV": 0.64}, "shares_at_the_fermi_level_percent": {"Zr 4d": 76, "Pt 5d": 10, "N 2p": 3, "the rest": 12}, "states_at_the_fermi_level_per_eV_per_atom_of_its_element": {"Zr 4d": 0.61, "Pt 5d": 0.24, "N 2p": 0.061}}, "ground_state": {"method": "r²SCAN", "program": "our DFT code", "energy_above_hull_meV_per_atom": 0, "magnetic_order": "none"}, "notes_on_the_results": {"notes": ["Within 1.5 eV of the Fermi level the density of states, per eV and atom and averaged over about 0.1 eV, is highest (0.86) at −0.60 eV. Within 1.5 eV of the Fermi level it is lowest (0.48) at +0.05 eV."]}, "run_times": {"this_property": ["Our DFT code, r²SCAN single point with density of states (10 atoms, 484 k-points, 3,200-point k-mesh for the density of states): 36 s on 16 vCPUs (AMD EPYC)."]}}